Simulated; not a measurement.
{"formula": "CsThSe2F", "space_group": "P2_1/m", "property": "spin–orbit splittings at the band edges", "method": {"name": "r²SCAN with spin–orbit coupling", "program": "dft", "known_error": "In our tests on 11 semiconductors with no atom heavier than tellurium, r²SCAN's split-off energies were typically 5% under the measured ones (in Carrier and Wei, arXiv:cond-mat/0403409), while its gaps are usually too narrow, and its spin splittings have had only one test against measurement (Sakano et al., arXiv:1205.3005)."}, "notes": ["The bands, and so the gap, were made self-consistent with spin–orbit coupling, with no atom moved.", "The crystal has an inversion, which with time reversal keeps every level twofold, so no band's spins are split.", "The remaining notes are on the crystal's structure and ground state.", "The gap in r²SCAN+rVV10 is typically 20 to 30% too narrow, by our tests."], "structure": {"cell": {"a": 8.247, "b": 4.358, "c": 9.701, "beta": 107.55}, "sites": [["Cs", "2e", 0.2051, 0.25, 0.306], ["Th", "2e", 0.3155, 0.25, 0.8222], ["Se", "2e", 0.6772, 0.25, 0.3692], ["Se", "2e", 0.6879, 0.25, 0.9686], ["F", "2e", 0.0417, 0.25, 0.7675]], "relaxed_in": "r²SCAN+rVV10", "starting_structure": "a calculated one from the Alexandria database"}, "values": {"r²SCAN_gap_without_the_coupling_eV": 2.97, "r²SCAN_gap_with_the_coupling_eV": 2.91, "valence_top_at": "Γ", "conduction_bottom_at": "Γ", "valence_spin_splitting_meV": 0, "valence_spin_splitting_coefficient_α_eV_Å": 0, "conduction_spin_splitting_meV": 0, "conduction_spin_splitting_coefficient_α_eV_Å": 0}, "ground_state": {"method": "r²SCAN+rVV10", "program": "dft", "energy_above_hull_meV_per_atom": 27, "magnetic_order": "none"}, "notes_on_the_results": {"notes": ["Without the coupling, neither edge is a threefold level that lies clear of the other bands, so no split-off energy is given."]}, "run_times": {"this_property": ["r²SCAN single point, 2 runs (10 atoms): 11 s (32 k-points) and 22 s (120 k-points) on 4 vCPUs (AMD EPYC).", "r²SCAN single point with band energies (10 atoms, 32 k-points, bands at 72 k-points): 10 s on 16 vCPUs (AMD EPYC).", "r²SCAN single point with band energies (10 atoms, 32 k-points, bands at 48 k-points): 26 s on 4 vCPUs (AMD EPYC).", "r²SCAN+SOC single point with band energies (10 atoms, 32 k-points, with a search for the band edges over many further k-points): 13 s on 16 vCPUs (AMD EPYC).", "Together these used 10 vCPU-minutes."]}}